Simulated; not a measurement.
{"formula": "YRu3B2", "space_group": "P6/mmm", "property": "electron–phonon coupling and superconductivity", "method": {"name": "Harmonic phonons and their coupling to the electrons by linear response in r²SCAN, without spin–orbit coupling, and then the isotropic Eliashberg equations, with an assumed μ* of 0.13, the conventional value (arXiv:cond-mat/9604124), which we take at the phonons' root mean square energy", "program": "dft", "known_error": "In our tests on 39 superconductors it gave 0.3 to 5.5 times the measured transition temperature, and typically 1.3 times, on 20 its λ was typically 1.5 times the value inferred from experiment, and a few metals that hardly superconduct, or don't, got transitions of up to 12 K."}, "notes": ["The mesh of phonons stands for a supercell 12 Å wide. The electrons' smearing of 0.4 eV, with which the phonons were calculated, can hide a weak charge-density wave. For the sums over the Fermi surface, the phonons and their coupling were interpolated onto a much denser mesh.", "Our own script gets the gap at 0 K, which is Δ and not 2Δ, from the isotropic transition by Mitrović's fit, the coherence length from that gap, and the penetration depth from λ and the plasma energy, as means over directions for a crystal without defects."], "caution": "Some of these results are doubtful; see the notes after them.", "values": {"electron_phonon_coupling_lambda": 0.66, "lambda_by_the_element_that_moves": {"Y": 0.19, "Ru": 0.4, "B": 0.07}, "three_lowest_branches_share_of_lambda_percent": 44, "most_strongly_coupled_share_of_the_zone_that_gives_half_of_lambda_percent": 42, "superconducting_temperature_K": 3.4, "superconducting_temperature_at_other_mu_star_K": {"0.10": 4.7, "0.16": 2.3}, "superconducting_temperature_anisotropic_K": 5.2, "superconducting_temperature_by_mcmillans_formula_K": 3.9, "superconducting_temperature_by_allen_and_dynes_formula_K": 4.0, "superconducting_gap_meV": 0.52, "gap_spread_percent": 110, "london_penetration_depth_nm": 56, "coherence_length_nm": 100, "sommerfeld_coefficient_with_phonon_enhancement_mJ_per_K2_per_mol_of_formula_units": 14, "states_of_both_spins_at_fermi_level_per_eV_per_atom": 0.58, "plasma_energy_eV": 4.5, "root_mean_square_fermi_speed_1e6_m_per_s": 0.42, "coupling_weighted_logarithmic_mean_phonon_energy_meV": 15, "coupling_weighted_root_mean_square_phonon_energy_meV": 24, "lambda_times_mean_square_phonon_energy_meV2": 400, "phonon_energy_below_which_half_of_lambda_lies_meV": 16, "highest_phonon_energy_meV": 87}, "measured": ["The measured superconducting critical temperature is 0.71 K, from the heat capacity, on a polycrystal (Gaggl et al., arXiv:2512.09314, 2025).", "The measured Sommerfeld coefficient is 14.9 mJ/K² per mole of formula units, at a low temperature, from the heat capacity, on a polycrystal (Winiarski et al., arXiv:2512.08514, 2025).", "A measured coefficient includes the enhancement of the electrons' mass by phonons and by spin fluctuations.", "Measured: Sommerfeld coefficient 2.48 mJ/(K² mol of atoms) (at a low temperature, from the heat capacity, on a polycrystal).", "Measured: electron–phonon coupling constant 0.43 (polycrystal, by McMillan's formula, inverted McMillan formula).", "Measured: electron–phonon coupling constant 0.35 (polycrystal, by McMillan's formula, inverted McMillan formula)."], "structure": {"cell": {"a": 5.476, "c": 3.019}, "sites": [["Y", "1a", 0, 0, 0], ["Ru", "3g", 0.5, 0, 0.5], ["B", "2c", "1/3", "2/3", 0]], "relaxed_in": "r²SCAN", "starting_structure": "a measured one from the Crystallography Open Database"}, "ground_state": {"method": "r²SCAN", "program": "dft", "energy_above_hull_meV_per_atom": 9, "magnetic_order": "none"}, "notes_on_the_results": {"notes": ["The anisotropic transition temperature is from equations that let the gap vary over the Fermi surface, and follow the density of states away from the Fermi level. At a quarter of that temperature, the middle 90% of the states at the Fermi level have gaps of 0.26 to 0.97 meV, a spread of 111% of their mean.", "With an eighth of the points on the mesh for the Fermi surface, λ comes out within 1%, and the transition within 0.1 K. The full mesh's density of states is within 3% of the converged one. The phonons' own mesh wasn't refined. At q = (0.5, 0, 0) and q = (0.5, 0, 0.5) in the reciprocal axes of the cell that is given, where a distortion would double the primitive cell, the phonons are merely interpolated, so an instability there could be missed."]}, "run_times": {"this_property": ["r²SCAN single point, 2 runs (6 atoms): 5 s (200 k-points) and 8 s (1,296 k-points) on 4 vCPUs (AMD EPYC).", "r²SCAN relaxation (6 atoms, 588 k-points, 4 steps): 9 s on 4 vCPUs (AMD EPYC).", "r²SCAN DFPT electron–phonon coupling with its ground state, Boltzmann resistivity and Eliashberg equations (6 atoms, 972 k-points, 36-point q-mesh, 18,432-point fine k- and q-mesh): 5.9 min on 60 vCPUs (Intel Xeon).", "Together these used 5.9 vCPU-hours."]}}